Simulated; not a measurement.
{"formula": "RbPbIO6", "space_group": "P6_322", "property": "refractive index and optical absorption", "method": {"name": "r²SCAN by independent particles, moved to HSE06's gap, without excitons, local fields, phonons or spin–orbit coupling", "program": "dft", "known_error": "In our tests on 54 crystals with direct gaps over 1.2 eV, it missed the refractive index measured below the gap by 3% on average, while Abbe numbers were about a quarter too high, and absorption near the edge was often only half the measured."}, "notes": ["If p, d or f levels of Pb and I form a band edge, spin–orbit coupling mixes them, which can brighten a weak or forbidden transition, though not one that parity forbids.", "The onsets share the error of HSE06's gap. In our tests on 150 semiconductors to which it gave 1 to 4 eV, HSE06 missed the measured gap by 0.3 eV on average, and was up to about 1 eV too narrow in ionic ones.", "In our tests on five halides of Tl or Pb, HSE06's gap with the coupling was 0.4 to 1.0 eV narrower than the measured one.", "The remaining notes are on the crystal's structure and ground state.", "The gap in r²SCAN is typically 20 to 30% too narrow, by our tests."], "structure": {"cell": {"a": 5.469, "c": 12.496}, "sites": [["Rb", "2a", 0, 0, 0], ["Pb", "2c", "1/3", "2/3", 0.25], ["I", "2d", "1/3", "2/3", 0.75], ["O", "12i", 0.039, 0.3994, 0.8387]], "relaxed_in": "r²SCAN", "starting_structure": "a calculated one from the Materials Project"}, "values": {"refractive_index_at_long_wavelengths": 1.81, "electronic_permittivity": 3.29, "refractive_index_at_589_nm": 1.86, "refractive_index_at_589_nm_by_polarisation": {"across c": 1.9, "along c": 1.78}, "birefringence_at_long_wavelengths": 0.106, "birefringence_at_589_nm": 0.122, "abbe_number": 21, "onset_of_direct_absorption_at_1_per_μm_eV": 3.87, "onset_above_band_gap_eV": 0.82, "onset_of_direct_absorption_at_10_per_μm_eV": 4.21, "direct_absorption_at_589_nm_per_μm": 0, "efficiency_of_an_ideal_solar_cell_0.5_μm_thick_by_direct_absorption_percent": 0.8}, "ground_state": {"method": "r²SCAN", "program": "dft", "energy_above_hull_meV_per_atom": 33, "magnetic_order": "none"}, "notes_on_the_results": {"notes": ["Every transition is moved up by 0.99 eV, which makes the least direct gap 3.18 eV, as in HSE06. The band gap in HSE06 is 3.05 eV, and without phonons nothing is absorbed between the two.", "The transition across r²SCAN's least direct gap, at Γ, is weak: its Kane energy 2|p|²/m is 0.02 eV, as a mean over polarisations (0.03 across c and 0.00 along c). That is summed over the 4 transitions within about 0.03 eV of the lowest. The first transition at that point whose mean Kane energy is 1 eV or more lies 0.93 eV higher.", "Direct absorption that is under 1 per μm, but can still matter in a thick piece, begins at the least direct gap of 3.18 eV.", "The polarisations' onsets lie close together: their spread, from where one reaches 1 per μm to where all do, is 0.03 eV.", "Up to 10 eV, the mean ε₂, smoothed, has 5 peaks, of which the lowest in energy and the most prominent are 3.1 at 5.4 eV, 2.0 at 7.5 eV, 2.2 at 8.1 eV and 3.9 at 9.8 eV.", "Sunlight (AM1.5G) offers 1.6 mA/cm² above the band gap of 3.05 eV, of which a film 500 nm thick on a mirror, with no reflection at its front, absorbs 0.3 by direct transitions. With only the radiative loss of a perfect absorber with that gap, a film's efficiency would be 0.8%."]}, "run_times": {"this_property": ["HSE06 single point with band energies (18 atoms, 50 k-points, bands at 4 k-points): 63 s on 16 vCPUs (AMD EPYC).", "r²SCAN single point with independent-particle optics, 2 runs (18 atoms, 75 k-points): 20 s (1 k-point for the optics, 28 empty bands) and 6.2 min (65 empty bands) on 4 vCPUs (AMD EPYC).", "Together these used 43 vCPU-minutes."]}}